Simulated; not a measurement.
{"formula": "GaICl", "space_group": "C2/m", "property": "orbital make-up of the electronic states", "method": {"name": "r²SCAN+rVV10, with Löwdin's projections of the states", "program": "our DFT code", "known_error": "In our tests on 61 crystals, our DFT code and VASP agreed within 0.05 eV on a centre and 1 point on a share nine times in ten, but another choice of orbitals often changes a share by 10 to 60% of itself, and typically moves a centre by 0.1 eV, or by 0.3 for an early metal's d and 0.7 for a metal's p."}, "notes": ["Our DFT code projects the states on free atoms' orbitals, made orthogonal by Löwdin's method, and our own script averages over energy, so counts and shares are approximate.", "A shell's centre is the mean energy of the middle 80% of its filled states, over all its element's atoms, and its marks are the means around their 10% and 90% points. Its count includes its share of the bonds, so a formally empty shell has one too.", "Energies are from the valence-band top, and states are counted down to −17 eV. A shell may have gaps between its marks, so its centre is a mean and needn't be a level. Weight in a distant band can pull a mark far out, and the centre too.", "The shares of the highest filled and the lowest empty state are means over any states that are degenerate with them. Those within 0.3 eV can differ, since a flatter band nearby can outweigh that state.", "The rest of the states lies in shells that aren't named, such as most elements' outer s, or in no orbital, as between the atoms.", "These states are calculated without spin–orbit coupling, which would split I 5p.", "The remaining notes are on the crystal's structure and ground state.", "The gap of a halide in r²SCAN+rVV10 is typically 25 to 35% too narrow, by our tests."], "values": {"filled_shells": {"Ga 4s": {"electrons_per_atom": 1.1, "centre_eV": -6.38, "lower_mark_eV": -12.8, "upper_mark_eV": -2.2}, "Ga 4p": {"electrons_per_atom": 1.7, "centre_eV": null, "lower_mark_eV": null, "upper_mark_eV": -1.3}, "I 5p": {"electrons_per_atom": 5.0, "centre_eV": -2.1, "lower_mark_eV": -4.4, "upper_mark_eV": -0.9}, "Cl 3p": {"electrons_per_atom": 5.4, "centre_eV": -2.3, "lower_mark_eV": -4.4, "upper_mark_eV": -1.2}}, "shares_within_0.3_eV_of_the_valence_band_top_percent": {"I 5p": 54, "Cl 3p": 21, "Ga 4p": 14, "Ga 4s": 9, "the rest": 2}, "shares_within_0.3_eV_of_the_conduction_band_bottom_percent": {"Ga 4s": 44, "I 5p": 29, "Cl 3p": 9, "Ga 4p": 7, "the rest": 11}, "shares_of_the_highest_filled_state_percent": {"I 5p": 50, "Cl 3p": 28, "Ga 4p": 11, "Ga 4s": 8, "the rest": 2}, "shares_of_the_lowest_empty_state_percent": {"Ga 4s": 48, "I 5p": 29, "Cl 3p": 10, "Ga 4p": 2, "the rest": 11}}, "structure": {"cell": {"a": 16.364, "b": 3.984, "c": 6.5, "beta": 106.46}, "sites": [["Ga", "4i", 0.0757, 0, 0.0264], ["I", "4i", 0.3779, 0, 0.1934], ["Cl", "4i", 0.1626, 0, 0.3447]], "relaxed_in": "r²SCAN+rVV10", "starting_structure": "a calculated one from the Alexandria database"}, "ground_state": {"method": "r²SCAN+rVV10", "program": "our DFT code", "energy_above_hull_meV_per_atom": 15, "magnetic_order": "none"}, "notes_on_the_results": {"notes": ["Part of Ga 4p lies far down, among the s bands, which pull its lower mark down to −13.7 eV, and can pull its centre too, which comes out at −4.77 eV, so neither is given as a value."]}, "run_times": {"this_property": ["Our DFT code, r²SCAN+rVV10 single point with density of states (6 atoms, 196 k-points, 1,764-point k-mesh for the density of states): 17 s on 16 vCPUs (AMD EPYC)."]}}